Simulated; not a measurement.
{"formula": "Ca2Zn5Si", "space_group": "Cmcm", "property": "Bader charges", "method": {"name": "r²SCAN, with Bader's analysis of the density", "program": "our DFT code", "known_error": "In our tests on over 100 crystals, our DFT code's and VASP's mean charges of an element differed by 0.01 e in the median, and by about 0.3 e at most, in perchlorates, where our DFT code's match a calculation with all the electrons."}, "notes": ["Sites are numbered by element in the order of the structure's list, and are given only where an element's atoms differ by 0.05 e or more.", "A Bader charge is not an oxidation state: in a salt it's usually smaller, and in an alloy it also counts how the atoms share the space.", "Our own script averages the atoms' charges, and gives any maximum of the density on a bond between two like atoms of a non-metal or metalloid to those atoms.", "Electrons between the atoms, as in an electride, count as an atom's unless the density has a maximum there."], "values": {"mean_charges_e": {"Ca": 1.38, "Zn": -0.34, "Si": -1.07}, "charges_of_unlike_sites_e": {"Ca1": 1.4, "Ca2": 1.35, "Zn1": -0.14, "Zn2": -0.4, "Zn3": -0.37}, "mean_basin_volumes_Å3": {"Ca": 13.9, "Zn": 19.0, "Si": 29.0}}, "structure": {"cell": {"a": 4.382, "b": 15.732, "c": 8.804}, "sites": [["Ca", "4a", 0, 0, 0], ["Ca", "4c", 0, 0.199, 0.25], ["Zn", "4c", 0, 0.4029, 0.25], ["Zn", "8f", 0, 0.1862, 0.6085], ["Zn", "8f", 0, 0.3506, 0.5223], ["Si", "4c", 0, 0.5583, 0.25]], "relaxed_in": "r²SCAN", "starting_structure": "a calculated one from the Alexandria database"}, "ground_state": {"method": "r²SCAN", "program": "our DFT code", "energy_above_hull_meV_per_atom": 43, "magnetic_order": "none"}, "run_times": {"this_property": ["Our DFT code, r²SCAN single point with Bader charges (16 atoms, 288 k-points): 23 s on 16 vCPUs (AMD EPYC)."]}}